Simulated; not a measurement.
{"formula": "BaPd2Au3", "space_group": "P6/mmm", "property": "electric field gradients and quadrupole couplings", "method": {"name": "r²SCAN", "program": "our DFT code", "known_error": "These runs use's own PAW data, which differ from the ground state's."}, "notes": ["The gradients are for atoms at rest. Vzz is the tensor's principal value of largest size. A coupling is the size of eQVzz/h, for the isotope's tabulated quadrupole moment Q (Stone, IAEA, INDC(NDS)-0833, 2021).", "Spin–orbit coupling is left out, which can move the gradients at and beside Au. In our tests it moved some heavy elements' by next to nothing, and Bi's in Bi₂Se₃ by over half."], "caution": "Some of these results are doubtful; see the notes after them.", "values": {"sites": {"Ba": {"Vzz_1e21_V_per_m2": 8.95, "asymmetry": 0.0, "isotope": "137Ba", "quadrupole_coupling_size_MHz": 51.1, "highest_NQR_line_MHz": 25.5}, "Pd": {"Vzz_1e21_V_per_m2": -7.36, "asymmetry": 0.0, "isotope": "105Pd", "quadrupole_coupling_size_MHz": 118, "highest_NQR_line_MHz": 35.3}, "Au": {"Vzz_1e21_V_per_m2": 26.2, "asymmetry": 0.8, "Vzz_axis": "at right angles to c", "isotope": "197Au", "quadrupole_coupling_size_MHz": 346, "highest_NQR_line_MHz": 191}}}, "structure": {"cell": {"a": 5.655, "c": 4.516}, "sites": [["Ba", "1a", 0, 0, 0], ["Pd", "2c", "1/3", "2/3", 0], ["Au", "3g", 0.5, 0, 0.5]], "relaxed_in": "r²SCAN", "starting_structure": "a calculated one, made by putting other elements into a structure from the Materials Project or the Crystallography Open Database and relaxing it with the learned potential PET-OMat"}, "ground_state": {"method": "r²SCAN", "program": "our DFT code", "energy_above_hull_meV_per_atom": 0, "magnetic_order": "none"}, "notes_on_the_results": {"notes": ["By Löwdin's projections in our DFT code, Au's d orbitals hold 9.71 electrons, and dxy + dx²−y² − (dxz + dyz)/2 − dz² is −0.03, with z along the axis of Vzz. These counts move charge from anions to cations, so they compare only between sites with like neighbours, and to about 0.03 electron. A positive imbalance makes Vzz more positive, but uneven p orbitals, which aren't counted, often outweigh it.", "The gradient at Pd is what is left of large parts that cancel. In our repeats of gradients over 0.3 × 10²¹ V/m² that passed our other checks, our DFT code's and VASP's sizes differed by over a quarter at 3 of 36 sites of Pd.", "The gradient at Au is less sure than the known error says. Those of linear gold(I) were 11 to 38% too small, and those of square-planar gold(III) up to 1.9 mm/s off, most of all where the measured one is near zero.", "At Ba and Pd, a coarser mesh of k-points may change the gradient by up to a quarter, or by 0.04 × 10²¹ V/m² where it is small."]}, "run_times": {"this_property": ["Our DFT code, r²SCAN single point with electric field gradients (6 atoms, 4,050 k-points): 86 s on 4 vCPUs (Intel Xeon).", "Our DFT code, r²SCAN single point with electric field gradients on a coarser k-mesh as a check (6 atoms, 1,694 k-points): 22 s on 4 vCPUs (Intel Xeon).", "Our DFT code, r²SCAN single point (6 atoms, 891 k-points): 16 s on 4 vCPUs (AMD EPYC).", "Together these used 8.3 vCPU-minutes."]}}